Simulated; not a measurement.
{"formula": "Cs2NaAlP2", "space_group": "Ibam", "property": "effective masses", "method": {"name": "r²SCAN+rVV10 without spin–orbit coupling or phonons, as the bare bands' conductivity masses, averaged over each edge's carriers at 300 K", "program": "The DFT code and BoltzTraP2 26.3.1", "known_error": "In our tests against HSE06 with spin–orbit coupling, r²SCAN's mean masses were 8% off for the electrons of 12 semiconductors and 13% off for the holes of nine, which were mostly too light."}, "notes": ["A carrier's mass is the harmonic mean over directions.", "The distance to the next band is the least at one k-point, among the states within 0.1 eV of the edge.", "Coordinates of k are in the reciprocal axes of the conventional cell.", "The remaining notes are on the crystal's structure and ground state.", "The gap in r²SCAN+rVV10 is typically 20 to 30% too narrow, by our tests."], "caution": "The crystal's structure or ground state is in some doubt; see the notes after the results.", "values": {"electron_mass_mₑ": 0.61, "electron_masses_by_direction_mₑ": {"along c": 0.44, "along a": 0.51, "along b": 1.5}, "electron_density_of_states_mass_mₑ": 0.66, "effective_density_of_conduction_states_at_300_K_per_cm3": 1.4e+19, "conduction_bottom_at": "Γ", "distance_to_the_next_conduction_band_eV": 0.52, "hole_mass_mₑ": 2.2, "hole_masses_by_direction_mₑ": {"along c": 1.2, "along a": 2.0, "along b": 22}, "hole_density_of_states_mass_mₑ": 3.7, "effective_density_of_valence_states_at_300_K_per_cm3": 1.8e+20, "valence_top_at": "near k = (0.4, 0.1, 0)", "distance_to_the_next_valence_band_eV": 0.19}, "structure": {"cell": {"a": 6.693, "b": 16.016, "c": 6.361}, "sites": [["Cs", "8j", 0.2256, 0.1764, 0], ["Na", "4a", 0, 0, 0.25], ["Al", "4b", 0.5, 0, 0.25], ["P", "8j", 0.1969, 0.4188, 0]], "relaxed_in": "r²SCAN+rVV10", "starting_structure": "a calculated one, made by putting other elements into a structure from the Materials Project or the Crystallography Open Database and relaxing it with the learned potential PET-OMat"}, "ground_state": {"method": "r²SCAN+rVV10", "program": "dft", "energy_above_hull_meV_per_atom": 0, "magnetic_order": "none"}, "notes_on_the_results": {"notes": ["The remaining notes are on the crystal's structure and ground state.", "The crystal's strongest bonds, judged by their lengths, formed layers before its relaxation, and now form a three-dimensional network."]}, "run_times": {"this_property": ["r²SCAN+rVV10 single point with band energies, 6 runs (12 atoms, 32 k-points): from 3 s (bands at 32 k-points) to 38 s (bands at 320 k-points) on 16 vCPUs, summing to 1.9 min.", "r²SCAN+rVV10 single point with band energies (12 atoms, 32 k-points, bands at 1 k-point): 9 s on 4 vCPUs (Intel Xeon).", "BoltzTraP2, band interpolation and Boltzmann transport (12 atoms, 4 bands, 497 irreducible k-points): 11 s on 4 vCPUs (AMD EPYC).", "Together these used 32 vCPU-minutes."]}}